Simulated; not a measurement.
{"material": "amorphous HfO₂", "defect": "interstitial Cu", "method": "These results are calculated by density functional theory, in the hybrid HSE06 unless a key names another functional. The film is modelled by 6 periodic cells, with no surface, which were chosen from 12 for a low energy and a wide gap. First the learned potential PET-MAD-S 1.6 quenched them from the melt at about 70 K/ps, with springs to keep hot anions from pairing. r²SCAN then aged each by keeping whichever of over 100 local disturbances lowered it, and r²SCAN+rVV10 relaxed it to zero stress. Plain r²SCAN then relaxed its atoms once more. Each site is a random hollow of a cell. The film only relaxes about the defect, and isn't melted or annealed with it, so an impurity that was there during growth may be bonded otherwise. The search can move the defect by a bond or more, and to another place at each charge. Our plane-wave PAW DFT code relaxed each charge at fixed volume and spin, first in r²SCAN (500 eV) from distorted starts and from the neighbouring charges' structures, and then in HSE06 (450 eV) from the best of those, at Γ. Spin–orbit coupling and zero-point motion are left out. Charged cells have Kumagai and Oba's correction, and vertical levels that of Gake et al., both in our own code, with the film's dielectric constants from perturbation theory in r²SCAN, at Γ in one to three of its cells.", "known_error": "In our tests, mostly on vacancies, H and main-group guests in oxides and nitrides, a site's thermodynamic level in HSE06 moved by 0.05 eV in VASP at the same structures (root mean square), by 0.2 in a cell four times as large, and by 0.2 with 60% more starts, which moved a mean of six sites by 0.1. Most hardly moved, and a few by 1 eV or more. Those starts moved HSE06's vertical levels by 0.4 eV, and formation energies in both HSE06 and r²SCAN by 0.2, apart from two sites in Si₃N₄. Where we compared them, HSE06's gaps of such cells lay from about 1.5 eV under measured ones (SiO₂ and AlN) to about 1 over (Nb₂O₅), so whether a level near an edge is in a real film's gap isn't settled.", "check_against_measurements": "In HSE06, eleven vertical levels in amorphous oxides were 0.9 eV from measured absorption, photoemission and detrapping energies (root mean square), which misses our bar of 0.6, though an absorption also has the attraction that these leave out. The error in a change was 1.2 eV, against 2.1 for predicting none. HSE06's thermodynamic levels in two silicate glasses failed against redox potentials in melts: under 80% of pairs were in order, and changes were worse than predicting none. A melt compensates each charge and these cells don't, and the errors follow the defect's charge, by about 1 eV for each unit.", "definitions": "A level is the Fermi level at which two relaxed charges are equal in energy, whatever barrier lies between them. A vertical level keeps the atoms of its first charge, and has no attraction between electron and hole. Each method's edges are its own highest filled and lowest empty levels of the same cell with nothing added. They can be tail states, and they and the film's own traps can lie on the miscoordinated atoms that a fast quench leaves. U is the level at which a charge gains an electron less that at which it loses one. It is given only at sites where every carrier is on or beside the defect, and the spin on the Cu changes in both steps with no bond between anions made or broken, so its mean needn't be the difference of the mean levels. A carrier counts as spread if under about half of it lies in a sphere of 15 atoms' volume. So small a cell can't hold a shallow, hydrogen-like state. A state with no unpaired electron is spin-restricted. Each method has its own state of each charge, which is the lowest that it found, except that one with a spread carrier has to be 0.7 eV lower to count, and one with a carrier trapped elsewhere 0.5 eV. Charges that weren't tried can be lower, as the film itself can trap further carriers. A bond is any contact within 0.45 Å of the covalent radii's sum that no third atom bridges at over 80°. Formation energies have the Fermi level at the method's own valence edge, and exchange atoms with fcc Cu. They leave out what the glass itself gained, where undoing the defect shows a gain. If the Cu held all the change, its formal valence would be the charge. An atom's spin or share is that in its Voronoi cell.", "charges_tried": ["+3", "+2", "+1", "0", "−1"], "site": "6 of 6", "place_angstrom": [3.35, 3.28, 0.17], "the_host_cells_atoms_by_number_of_bonds_in_r2scan": {"Hf": {"5": 1, "6": 12, "7": 19, "8": 4}, "O": {"2": 3, "3": 42, "4": 25, "5": 2}}, "structure_before_relaxing_made_from_the_r2scan_host": {"lattice_angstrom": [[11.318, 0.218, -0.187], [0.216, 10.967, -0.018], [-0.187, -0.018, 10.689]], "positions_angstrom": {"Hf1": [10.1, 7.27, 6.88], "Hf2": [10.08, 7.34, -0.16], "Hf3": [4.22, 4.71, 1.27], "Hf4": [3.18, 8.56, 7.41], "Hf5": [4.3, 5.72, 5.97], "Hf6": [0.74, 1.91, 9.26], "Hf7": [3.31, 7.65, 10.53], "Hf8": [9.92, 6.94, 3.65], "Hf9": [4.31, 1.42, 3.61], "Hf10": [8.03, 4.73, 6.18], "Hf11": [7.99, 10.23, 10.1], "Hf12": [1.18, 5.61, 9.34], "Hf13": [7.8, 1.91, 4.42], "Hf14": [5.63, 3.45, 8.88], "Hf15": [8.94, 9.8, 5.06], "Hf16": [10.22, 3.78, 3.94], "Hf17": [-0.33, 9.79, 8.67], "Hf18": [8.78, 4.35, 9.51], "Hf19": [6.71, 10.39, 2.45], "Hf20": [6.57, 7.14, 8.35], "Hf21": [2.04, 3.28, 3.38], "Hf22": [1.45, 6.5, 2.17], "Hf23": [1.15, 5.49, 5.66], "Hf24": [7.9, 4.55, 2.11], "Hf25": [3.75, 8.6, 3.21], "Hf26": [6.62, 7.55, 4.53], "Hf27": [10.22, 2.08, 1.03], "Hf28": [1.9, 0.21, 1.03], "Hf29": [3.78, 1.9, 6.77], "Hf30": [4.54, -0.04, 9.56], "Hf31": [0.54, 1.5, 5.99], "Hf32": [6.94, 7.34, 1.05], "Hf33": [6.18, 10.42, 6.59], "Hf34": [1.08, 9.06, 5.13], "Hf35": [10.05, 9.96, 1.89], "Hf36": [8.76, 1.84, 7.6], "O37": [9.69, 5.17, 2.56], "O38": [3.11, 9.21, 5.15], "O39": [9.78, 5.43, 5.28], "O40": [1.72, 8.12, 3.36], "O41": [7.88, 0.41, 6.14], "O42": [3.01, 9.28, 1.21], "O43": [3.91, 9.16, 9.28], "O44": [-0.02, 0.03, 1.91], "O45": [1.46, 3.71, 9.03], "O46": [4.67, 6.93, 7.61], "O47": [5.22, 1.12, 5.49], "O48": [6.82, 5.11, 8.75], "O49": [8.09, 9.11, 1.48], "O50": [5.84, 8.35, 2.53], "O51": [0.67, 3.43, 5.29], "O52": [7.43, 2.56, 8.99], "O53": [6.85, 9.63, 4.55], "O54": [2.89, 4.73, 4.82], "O55": [10.83, 1.2, 7.48], "O56": [6.56, 8.44, 6.69], "O57": [8.64, 3.49, 0.59], "O58": [6.64, 10.46, 8.54], "O59": [4.18, 3.32, 2.84], "O60": [8.41, 6.46, 7.53], "O61": [6.31, 1.42, 3.07], "O62": [10.65, 7.96, 8.67], "O63": [4.65, 7.15, 4.48], "O64": [10.56, 7.67, 1.81], "O65": [8.84, 0.55, 0.82], "O66": [4.28, 10.51, 7.26], "O67": [7.81, 4.04, 4.18], "O68": [8.43, 6.07, 0.42], "O69": [6.09, 5.48, 1.71], "O70": [6.28, 10.68, 0.41], "O71": [13.85, 1.58, 2.38], "O72": [8.97, 2.56, 2.78], "O73": [8.68, 7.77, 5.19], "O74": [9.27, 3.87, 7.57], "O75": [4.69, 10.48, 3.01], "O76": [0.48, 5.53, 3.71], "O77": [0.31, 5.68, 7.47], "O78": [3.1, 5.57, 10.33], "O79": [8.67, 10.98, 3.39], "O80": [-0.68, 5.29, -0.74], "O81": [1.95, 1.55, 7.47], "O82": [4.43, 3.86, 7.11], "O83": [10.03, 2.55, 9.59], "O84": [2.17, 4.61, 1.87], "O85": [4.95, 3.51, 10.67], "O86": [4.87, 1.65, 8.45], "O87": [10.4, 9.15, 3.78], "O88": [9.76, 2.22, 5.3], "O89": [2.78, 1.97, 4.98], "O90": [3.51, 6.84, 1.9], "O91": [2.57, 6.8, 6.28], "O92": [0.65, 10.94, 4.84], "O93": [10.21, 9.42, -0.15], "O94": [1.0, 6.91, 0.3], "O95": [5.38, 7.29, 10.3], "O96": [8.98, 0.03, 8.69], "O97": [7.32, 2.83, 6.29], "O98": [11.37, 7.46, 5.24], "O99": [12.01, 2.19, 11.05], "O100": [2.2, 7.41, 8.86], "O101": [10.13, 9.39, 6.61], "O102": [0.15, 2.76, 2.81], "O103": [7.8, 8.15, 9.74], "O104": [3.03, 0.9, 10.38], "O105": [7.86, 6.76, 3.06], "O106": [1.33, 9.34, 7.2], "O107": [0.72, -0.22, 9.83], "O108": [6.39, 5.84, 5.77], "Cu109": [3.35, 3.28, 0.17]}}, "gap_in_hse06_ev": 5.61, "gap_in_r2scan_ev": 4.49, "levels": [{"charges": "+3/+2", "above_valence_edge_in_hse06_ev": 0.72, "below_conduction_edge_in_hse06_ev": 4.89, "above_valence_edge_in_r2scan_ev": 0.43}, {"charges": "+2/+1", "above_valence_edge_in_hse06_ev": 2.25, "below_conduction_edge_in_hse06_ev": 3.36, "above_valence_edge_in_r2scan_ev": 1.52}, {"charges": "+1/0", "above_valence_edge_in_hse06_ev": 5.2, "below_conduction_edge_in_hse06_ev": 0.41, "above_valence_edge_in_r2scan_ev": 4.28}, {"charges": "0/−1", "above_valence_edge_in_hse06_ev": 4.21, "below_conduction_edge_in_hse06_ev": 1.4, "above_valence_edge_in_r2scan_ev": 3.36}, {"charges": "+1/−1", "above_valence_edge_in_hse06_ev": 4.7, "below_conduction_edge_in_hse06_ev": 0.91, "above_valence_edge_in_r2scan_ev": 3.82}], "vertical_levels": [{"from_charge": "+3", "to_charge": "+2", "above_valence_edge_in_hse06_ev": 2.0, "below_conduction_edge_in_hse06_ev": 3.61}, {"from_charge": "+2", "to_charge": "+3", "above_valence_edge_in_hse06_ev": -0.58, "below_conduction_edge_in_hse06_ev": 6.19, "notes_on_hse06": ["Here it lies within the valence band."]}, {"from_charge": "+2", "to_charge": "+1", "above_valence_edge_in_hse06_ev": 3.89, "below_conduction_edge_in_hse06_ev": 1.72}, {"from_charge": "+1", "to_charge": "+2", "above_valence_edge_in_hse06_ev": 0.9, "below_conduction_edge_in_hse06_ev": 4.71}, {"from_charge": "0", "to_charge": "+1", "above_valence_edge_in_hse06_ev": 3.26, "below_conduction_edge_in_hse06_ev": 2.35}, {"from_charge": "0", "to_charge": "−1", "above_valence_edge_in_hse06_ev": 5.34, "below_conduction_edge_in_hse06_ev": 0.27}, {"from_charge": "−1", "to_charge": "0", "above_valence_edge_in_hse06_ev": 3.1, "below_conduction_edge_in_hse06_ev": 2.52}], "u_by_charge_in_hse06_ev": {"+2": 1.53, "+1": 2.95, "0": -0.99}, "states_in_hse06": [{"charge": "+3", "unpaired_electrons": 0, "carriers": "on or beside the defect", "lowest_of_the_charges_tried_at_fermi_levels": "below 0.72 eV", "formation_energy_in_r2scan_ev": -3.53, "correction_included_in_hse06_ev": 1.4, "bonds_of_the_added_Cu": "O at 1.81, O at 1.82, O at 1.84, O at 1.92 Å", "other_minima": [{"uncorrected_energy_over_this_in_hse06_ev": 0.18, "unpaired_electrons": 2}], "unpaired_electrons_tried_in_either_method": [0, 2], "starts": {"HSE06": 2, "r²SCAN": 18}, "largest_force_ev_per_angstrom": 0.016, "relaxed_positions_of_atoms_that_moved_over_0.15_angstrom": {"Hf2": [10.24, 7.31, -0.06], "Hf3": [4.29, 4.77, 1.54], "Hf5": [4.36, 5.84, 6.09], "Hf6": [0.64, 1.72, 9.17], "Hf7": [3.21, 7.85, 10.67], "Hf23": [1.2, 5.4, 5.78], "Hf24": [8.02, 4.65, 2.08], "Hf29": [3.64, 2.48, 6.62], "Hf30": [4.46, 0.1, 9.42], "O42": [2.93, 9.38, 1.37], "O43": [3.53, 9.42, 9.47], "O45": [1.53, 3.58, 9.23], "O46": [4.73, 7.15, 7.59], "O47": [5.0, 1.28, 5.63], "O48": [6.79, 5.17, 9.01], "O54": [3.0, 4.35, 5.46], "O56": [6.77, 8.61, 6.77], "O57": [8.7, 3.62, 0.51], "O58": [6.57, 10.84, 8.54], "O59": [4.2, 3.46, 3.09], "O60": [8.5, 6.32, 7.66], "O64": [10.75, 7.61, 1.87], "O66": [4.36, 10.3, 7.4], "O68": [8.53, 6.26, 0.43], "O70": [6.15, 10.76, 0.38], "O71": [13.94, 1.73, 2.23], "O76": [0.7, 5.37, 3.79], "O78": [3.15, 5.0, 10.28], "O81": [1.9, 1.77, 7.4], "O82": [4.7, 4.16, 7.33], "O85": [4.73, 3.26, 10.85], "O86": [4.57, 1.88, 8.36], "O89": [2.61, 1.83, 4.9], "O94": [1.2, 6.9, 0.31], "O95": [5.13, 7.34, 10.46], "O100": [2.4, 7.2, 8.93], "O103": [7.46, 8.29, 9.7], "O104": [2.84, 1.28, 10.2], "O108": [6.48, 5.98, 5.93], "Cu109": [3.2, 3.21, -0.51]}}, {"charge": "+2", "unpaired_electrons": 1, "carriers": "on or beside the defect", "lowest_of_the_charges_tried_at_fermi_levels": "above 0.72 eV and below 2.25 eV", "formation_energy_in_r2scan_ev": -3.1, "correction_included_in_hse06_ev": 0.77, "bonds_of_the_added_Cu": "O at 1.88, O at 1.91, O at 2.04, O at 2.09 Å", "atoms_with_most_spin": [{"atom": "Cu109", "spin": 0.69}, {"atom": "O78", "spin": 0.1, "from_the_added_atom_angstrom": 2.1, "bonds": "Cu at 2.09, Hf at 2.12, Hf at 2.19, Hf at 2.43 Å"}], "unpaired_electrons_tried_in_either_method": [1], "starts": {"HSE06": 1, "r²SCAN": 13}, "largest_force_ev_per_angstrom": 0.013, "relaxed_positions_of_atoms_that_moved_over_0.15_angstrom": {"Hf3": [4.27, 4.78, 1.51], "Hf5": [4.35, 5.82, 6.07], "Hf6": [0.65, 1.77, 9.18], "Hf29": [3.65, 2.45, 6.63], "Hf30": [4.45, 0.04, 9.44], "O43": [3.63, 9.3, 9.43], "O45": [1.5, 3.63, 9.16], "O46": [4.71, 7.11, 7.6], "O47": [5.02, 1.27, 5.62], "O48": [6.81, 5.13, 8.95], "O54": [2.99, 4.36, 5.43], "O56": [6.72, 8.57, 6.78], "O58": [6.58, 10.76, 8.54], "O59": [4.18, 3.39, 3.04], "O60": [8.47, 6.35, 7.63], "O66": [4.34, 10.3, 7.37], "O71": [13.91, 1.66, 2.26], "O76": [0.61, 5.47, 3.79], "O78": [3.09, 5.28, 10.4], "O81": [1.92, 1.75, 7.4], "O82": [4.67, 4.14, 7.32], "O85": [4.82, 3.39, 10.8], "O86": [4.59, 1.83, 8.35], "O89": [2.62, 1.81, 4.91], "O100": [2.32, 7.24, 8.87], "O103": [7.63, 8.24, 9.71], "O104": [2.92, 1.17, 10.27], "O108": [6.45, 5.94, 5.87], "Cu109": [3.21, 3.22, -0.52]}}, {"charge": "+1", "unpaired_electrons": 0, "carriers": "on or beside the defect", "lowest_of_the_charges_tried_at_fermi_levels": "above 2.25 eV and below 4.70 eV", "formation_energy_in_r2scan_ev": -1.58, "correction_included_in_hse06_ev": 0.28, "bonds_of_the_added_Cu": "O at 1.94, O at 2.00, O at 2.03 Å", "unpaired_electrons_tried_in_either_method": [0, 2], "starts": {"HSE06": 1, "r²SCAN": 15}, "largest_force_ev_per_angstrom": 0.023, "relaxed_positions_of_atoms_that_moved_over_0.15_angstrom": {"Hf6": [0.58, 1.89, 9.2], "O45": [1.5, 3.69, 9.19], "O85": [4.81, 3.56, 10.62], "O104": [3.2, 0.9, 10.55], "Cu109": [3.17, 2.85, -0.59]}}, {"charge": "0", "unpaired_electrons": 1, "carriers": "on or beside the defect", "formation_energy_in_r2scan_ev": 2.7, "bonds_of_the_added_Cu": "O at 2.01, O at 2.02, O at 2.06, Hf at 3.07 Å", "atoms_with_most_spin": [{"atom": "Cu109", "spin": 0.27}, {"atom": "Hf29", "spin": 0.18, "from_the_added_atom_angstrom": 3.1, "bonds": "O at 2.03, O at 2.07, O at 2.12, O at 2.12, O at 2.17, O at 2.31, Cu at 3.07 Å"}], "other_minima": [{"uncorrected_energy_over_this_in_hse06_ev": -0.32, "unpaired_electrons": 1, "carriers": "some trapped elsewhere in the film"}], "unpaired_electrons_tried_in_either_method": [1], "starts": {"HSE06": 2, "r²SCAN": 14}, "largest_force_ev_per_angstrom": 0.044, "relaxed_positions_of_atoms_that_moved_over_0.15_angstrom": {"Hf14": [5.66, 3.37, 8.72], "O45": [1.53, 3.67, 9.19], "O58": [6.56, 9.97, 8.61], "O86": [5.49, 1.36, 8.05], "O103": [7.89, 8.05, 9.83], "O104": [3.26, 0.86, 10.62], "Cu109": [3.38, 2.69, -0.97]}}, {"charge": "−1", "unpaired_electrons": 0, "carriers": "on or beside the defect", "lowest_of_the_charges_tried_at_fermi_levels": "above 4.70 eV", "formation_energy_in_r2scan_ev": 6.06, "correction_included_in_hse06_ev": -0.12, "bonds_of_the_added_Cu": "O at 2.10, O at 2.14, O at 2.19, Hf at 2.64, Hf at 2.83 Å", "unpaired_electrons_tried_in_either_method": [0], "starts": {"HSE06": 1, "r²SCAN": 19}, "largest_force_ev_per_angstrom": 0.037, "relaxed_positions_of_atoms_that_moved_over_0.15_angstrom": {"Hf14": [5.69, 3.3, 8.69], "Hf20": [6.58, 7.39, 8.29], "Hf29": [3.77, 1.78, 6.87], "O43": [3.76, 9.27, 9.33], "O45": [1.56, 3.65, 9.23], "O56": [6.57, 8.48, 6.53], "O58": [6.49, 9.77, 8.63], "O70": [6.39, 10.79, 0.35], "O71": [13.76, 1.54, 2.49], "O81": [1.8, 1.6, 7.4], "O82": [4.54, 3.79, 6.97], "O85": [4.93, 3.57, 10.52], "O86": [5.71, 1.24, 7.98], "O103": [7.93, 8.04, 9.86], "O104": [3.35, 0.77, 10.85], "Cu109": [3.55, 2.47, -1.1]}}]}